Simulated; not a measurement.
{"material": "amorphous Si₅₁B₃₅La₁₄ oxide", "family": "silicate glasses and oxynitrides", "design": {"base": "Si", "second": "La", "second_percent": 14, "third": "B", "third_percent": 35, "fourth": null, "fourth_percent": 0, "nitrogen": 0}, "nominal_atomic_percent": {"B": 12.7, "La": 5.08, "O": 63.7, "Si": 18.51}, "method": "One cell of this glass, which learned potentials quenched from the melt and DFT then relaxed. One cell's values scatter about the glass's. Springs kept the hot anions from pairing. So fast a quench leaves more disorder than a real glass has, and the composition may really crystallise or unmix. VASP then calculated the cells in r²SCAN+rVV10 at one k-point, without spin. A cell counts as relaxed if no force is over 0.15 eV/Å. A learned potential proposes how the ions follow a strain or a field, and directions in which it slides are pinned. That can leave one cell's modulus a fifth too high. The moduli are Voigt's averages, an upper bound. Neighbours are counted within 1.32 times the cation's usual distance to its three nearest anions, and their means are over the cations. The mean bond length averages each kind of bond's median. The formation energy is from the elements' crystals and molecules, whose runs had their own cutoff and k-meshes, with no correction. The electrons' responses are plain r²SCAN's. The spectrum is of independent electrons on a finer mesh, with the empty bands raised by HSE06's shift. Tauc's line is fitted where α is 30,000 to 200,000 per cm, and no gap is given where it ends well below the cells' lowest transitions. The index is at 633 nm, from ε∞ in a finite field, with that spectrum's dispersion.", "check_against_measurements": {"summary": "Against measurements on dense films and bulk glasses of oxides and oxynitrides, this method's mean error, and its root-mean-square error in a change, were: density 1% low and 5% (45 cases); Young's modulus 18% low and 21% (29 cases); index 1% high and 3% (34 cases); dielectric constant κ 3% low and 37% (76 cases); Tauc gap 13% low and 23% (31 cases, and 1 with no value). Over amorphous materials of all sorts, they were 1% high and 2% for 50 bond lengths, and 1% high and 13% for 53 coordination numbers. No formation energy or thermal conductivity was compared.", "properties": {"density": {"bar": "met", "least_change_taken_as_resolved": "12%"}, "Young's modulus": {"bar": "missed, with an error in a change of 21% (23% among films), against a bar of 11% and 64% for predicting no change", "least_change_taken_as_resolved": "26%"}, "refractive index": {"bar": "missed, with an error in a change of 4.1% among films, against a bar of 3.5% and 19% for predicting no change", "least_change_taken_as_resolved": "7%"}, "dielectric constant κ": {"bar": "missed, with an error in a change of 37% (45% among films), against a bar of 15% and 90% for predicting no change", "least_change_taken_as_resolved": "57%"}, "Tauc gap": {"bar": "missed, with an error in a change of 23%, against a bar of 9% and 39% for predicting no change", "least_change_taken_as_resolved": "26%"}, "mean bond length": {"bar": "missed, with an error in a change of 2.7% among films, against a bar of 2% and 22% for predicting no change", "least_change_taken_as_resolved": "4%"}, "mean coordination number": {"bar": "missed, with an error in a change of 13% (15% among films), against a bar of 10% and 69% for predicting no change", "least_change_taken_as_resolved": "17%"}}}, "atoms_in_the_cell": {"B": 13, "La": 5, "O": 65, "Si": 19}, "density_g_per_cm3": 2.89, "youngs_modulus_gpa": 60.178, "mean_coordination": 4.081, "mean_bond_length_angstrom": 1.761, "formation_energy_ev_per_atom": -2.933, "bulk_modulus_gpa": 36.164, "shear_modulus_gpa": 24.61, "failures": [], "structure_from_the_learned_potential": {"cubic_cell_side_angstrom": 11.153, "positions_angstrom": {"B": [[3.796, 7.264, 10.066], [0.903, 7.54, 7.375], [0.057, 4.105, 1.143], [6.2, 4.605, 6.692], [0.674, 0.544, 2.788], [7.511, 9.563, 9.24], [4.972, 5.081, 2.794], [1.494, 1.084, 9.487], [9.677, 1.891, 8.947], [3.728, 0.358, 1.035], [7.63, 6.173, 5.378], [9.585, 3.825, 10.462], [1.516, 10.668, 0.097]], "La": [[6.143, 9.137, 1.37], [10.815, 10.228, 7.446], [2.408, 3.349, 2.889], [9.493, 11.093, 0.265], [5.944, 1.764, 2.053]], "O": [[0.741, 5.186, 1.946], [9.483, 2.642, 7.818], [4.865, 3.749, 2.628], [6.149, 5.753, 2.602], [1.175, 3.352, 0.563], [10.591, 3.203, 2.099], [10.102, 0.03, 5.554], [3.943, 6.231, 9.152], [9.745, 5.008, 6.374], [0.823, 9.516, 10.891], [8.405, 4.227, 9.912], [9.637, 7.648, 10.879], [1.346, 1.295, 3.536], [0.042, 10.955, 1.987], [8.548, 9.063, 1.609], [8.173, 6.993, 6.336], [3.833, 5.813, 3.024], [1.324, 4.631, 9.386], [6.442, 9.421, 8.406], [3.095, 3.964, 4.901], [8.217, 6.152, 4.149], [9.881, 2.687, 5.331], [4.456, 8.583, 6.879], [6.711, 10.846, 3.108], [3.064, 10.384, 5.536], [9.589, 6.371, 8.53], [0.95, 0.663, 10.744], [1.724, 8.619, 6.828], [2.061, 7.5, 2.45], [10.705, 7.547, 2.068], [5.311, 3.602, 6.507], [1.207, 6.922, 0.036], [4.895, 11.145, 7.237], [8.698, 8.881, 8.796], [9.558, 0.548, 9.005], [5.031, 11.118, 0.803], [6.828, 4.837, 7.891], [0.643, 3.658, 7.035], [3.129, 7.732, 4.796], [5.918, 4.652, 10.359], [8.377, 6.362, 1.598], [6.552, 5.355, 5.592], [9.222, 1.408, 3.317], [8.305, 1.883, 1.067], [4.451, 6.825, 0.089], [10.75, 7.645, 6.63], [7.47, 10.101, 10.453], [8.047, 3.864, 2.702], [4.594, 8.399, 2.731], [7.395, 6.712, 9.754], [2.726, 10.611, 0.692], [3.295, 1.846, 6.337], [6.487, 9.815, 5.682], [2.294, 2.205, 9.573], [10.239, 4.593, 0.201], [1.416, 6.237, 7.294], [5.096, 0.768, 4.738], [0.593, 8.031, 8.777], [3.102, 4.202, 7.548], [3.002, 8.339, 9.934], [3.563, 1.552, 1.653], [7.662, 1.014, 5.266], [1.247, 0.4, 8.384], [10.043, 2.558, 10.119], [3.451, 4.214, 10.936]], "Si": [[1.608, 4.736, 7.788], [10.242, 3.496, 6.667], [3.465, 7.413, 3.244], [3.092, 8.8, 5.992], [2.031, 3.578, 10.384], [8.861, 7.406, 9.51], [1.382, 8.162, 10.174], [6.554, 11.117, 4.689], [9.261, 1.229, 4.937], [4.015, 0.489, 5.958], [4.479, 5.334, 10.441], [9.099, 2.646, 2.275], [5.618, 9.699, 7.072], [9.295, 7.682, 1.324], [3.696, 3.427, 6.26], [7.178, 5.116, 9.432], [9.619, 6.522, 6.914], [7.729, 5.468, 2.767], [0.9, 6.773, 1.632]]}}, "structure_relaxed_by_dft": {"cubic_cell_side_angstrom": 11.144, "positions_angstrom": {"B": [[3.757, 7.305, 10.033], [0.884, 7.537, 7.377], [0.071, 4.082, 1.142], [6.193, 4.606, 6.693], [0.672, 0.539, 2.8], [7.516, 9.541, 9.235], [4.964, 5.048, 2.787], [1.542, 1.056, 9.464], [9.662, 1.924, 8.899], [3.715, 0.316, 1.074], [7.588, 6.202, 5.361], [9.563, 3.826, 10.463], [1.486, 10.65, 0.134]], "La": [[6.186, 9.086, 1.431], [10.846, 10.236, 7.38], [2.408, 3.321, 2.883], [9.504, 11.137, 0.204], [5.951, 1.734, 2.07]], "O": [[0.788, 5.156, 1.932], [9.434, 2.722, 7.807], [4.871, 3.709, 2.64], [6.124, 5.733, 2.536], [1.164, 3.308, 0.547], [10.596, 3.186, 2.11], [10.131, 0.059, 5.5], [3.906, 6.256, 9.128], [9.723, 5.043, 6.303], [0.781, 9.497, 10.925], [8.379, 4.237, 9.928], [9.677, 7.622, 10.848], [1.326, 1.275, 3.579], [0.054, 10.984, 1.945], [8.608, 9.098, 1.567], [8.136, 7.018, 6.325], [3.826, 5.769, 3.054], [1.292, 4.595, 9.371], [6.444, 9.337, 8.419], [3.081, 3.905, 4.905], [8.152, 6.222, 4.119], [9.83, 2.707, 5.31], [4.457, 8.52, 6.88], [6.729, 10.805, 3.143], [3.087, 10.34, 5.536], [9.58, 6.352, 8.489], [0.956, 0.65, 10.713], [1.729, 8.601, 6.843], [2.097, 7.486, 2.418], [10.716, 7.497, 2.065], [5.305, 3.597, 6.522], [1.22, 6.902, 0.018], [4.894, 11.08, 7.272], [8.727, 8.892, 8.79], [9.582, 0.573, 8.917], [5.02, 11.038, 0.881], [6.823, 4.856, 7.888], [0.615, 3.66, 7.002], [3.094, 7.686, 4.803], [5.896, 4.702, 10.352], [8.331, 6.431, 1.568], [6.537, 5.351, 5.582], [9.145, 1.43, 3.302], [8.286, 1.929, 1.045], [4.424, 6.877, 0.076], [10.727, 7.667, 6.61], [7.481, 10.112, 10.437], [8.072, 3.918, 2.695], [4.639, 8.34, 2.788], [7.411, 6.735, 9.742], [2.695, 10.582, 0.732], [3.315, 1.818, 6.389], [6.506, 9.779, 5.714], [2.332, 2.188, 9.572], [10.224, 4.581, 0.221], [1.38, 6.228, 7.298], [5.109, 0.743, 4.78], [0.551, 8.034, 8.773], [3.08, 4.2, 7.54], [2.959, 8.375, 9.896], [3.565, 1.538, 1.649], [7.663, 0.995, 5.306], [1.323, 0.352, 8.366], [10.014, 2.557, 10.096], [3.425, 4.251, 10.927]], "Si": [[1.582, 4.725, 7.775], [10.2, 3.531, 6.631], [3.473, 7.372, 3.259], [3.093, 8.757, 5.998], [2.032, 3.562, 10.369], [8.888, 7.404, 9.482], [1.345, 8.167, 10.166], [6.564, 11.081, 4.724], [9.242, 1.238, 4.917], [4.022, 0.457, 5.996], [4.453, 5.377, 10.429], [9.084, 2.675, 2.265], [5.618, 9.634, 7.093], [9.325, 7.697, 1.299], [3.694, 3.402, 6.273], [7.168, 5.136, 9.429], [9.591, 6.544, 6.875], [7.706, 5.51, 2.734], [0.931, 6.745, 1.618]]}}, "run_times": ["melt and quench on the learned potential PET-MAD-S 1.6 (with VASP's single points, to correct its pressure), 6 runs (99 to 102 atoms): 5,632 to 7,061 s each on 4 vCPUs (AMD EPYC).", "r²SCAN+rVV10 relaxation in VASP, 6 runs (99 to 102 atoms): 254 to 2,240 s each on 16 vCPUs (AMD EPYC, Intel Xeon).", "r²SCAN response to a field in VASP, 4 runs (99 to 102 atoms): 885 to 1,916 s each on 16 vCPUs (AMD EPYC, Intel Xeon).", "r²SCAN+rVV10 force constants in VASP, 4 runs (99 to 102 atoms): 544 to 781 s each on 16 vCPUs (AMD EPYC, Intel Xeon).", "r²SCAN+rVV10 elastic constants in VASP, 6 runs (99 to 102 atoms): 915 to 1,192 s each on 16 vCPUs (AMD EPYC, Intel Xeon).", "HSE06 levels in VASP, 4 runs (99 to 102 atoms): 130 to 228 s each on 16 vCPUs (AMD EPYC, Intel Xeon).", "r²SCAN optical spectrum in VASP, 4 runs (99 to 102 atoms): 359 to 1,158 s each on 16 vCPUs (AMD EPYC)."]}